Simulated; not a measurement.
{"formula": "VMnRuRh", "space_group": "F-43m", "property": "magnetocrystalline anisotropy and orbital moments", "method": {"name": "r²SCAN with spin–orbit coupling, by second variation with a local stand-in for r²SCAN's exchange–correlation kernel in the spins' response", "program": "dft", "known_error": "We haven't tested its orbital moments against measurements."}, "notes": ["Orbital moments are means over a site's atoms, within atomic spheres, in second variation, and positive where parallel to the atom's spin.", "The finest k-mesh has 729 points, with 43 empty bands and a smearing of 0.1 eV.", "The remaining notes are on the crystal's structure and ground state.", "r²SCAN can give a metal moments that are too large, or that the real one lacks, and can choose the wrong order."], "values": {"anisotropy_constant_MJ_per_m3": null, "spin_magnetisation_T": 1.05, "orbital_moments_μB": {"spins along a": {"Mn": 0.013, "Ru": -0.006, "Rh": 0.017}}}, "structure": {"cell": {"a": 6.017}, "sites": [["V", "4a", 0, 0, 0], ["Mn", "4b", 0.5, 0.5, 0.5], ["Ru", "4c", 0.25, 0.25, 0.25], ["Rh", "4d", 0.75, 0.75, 0.75]], "relaxed_in": "r²SCAN", "starting_structure": "a calculated one from the Alexandria database"}, "ground_state": {"method": "r²SCAN", "program": "dft", "energy_above_hull_meV_per_atom": 40, "magnetic_order": "ferromagnetic"}, "notes_on_the_results": {"notes": ["Spin–orbit coupling is added to the collinear state by second variation. In r²SCAN the spin moments within atomic spheres are V 0.36, Mn 3.81, Ru 0.25, Rh 0.43 μB.", "The crystal and its order are cubic, so to second order in the coupling no direction is favoured. The fourth-order constant that is left isn't calculated. In a metal it is usually some hundredths of a MJ/m³, but can be much more where an atom has a large orbital moment."]}, "run_times": {"this_property": ["r²SCAN single point with force-theorem magnetic anisotropy (4 atoms, 9×9×9 k-mesh, spin-polarised): 31 s on 4 vCPUs (AMD EPYC)."]}}